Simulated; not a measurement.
{"formula": "C18H16O5S", "space_group": "P-1", "property": "relaxed structure and formation energy", "method": {"name": "r²SCAN+rVV10", "program": "dft", "known_error": "On molecular and organic crystals with hydrogen in our tests, none with a Hubbard U, it put 14 formation energies 0.1 eV per atom below their measured enthalpies, and made volumes 5% too small, on average. Its competing phases and elements may have used any of our builds. Put on one zero, their energies agreed within 0.13 meV per atom in nine of ten, but about one magnetic run in fifty ended in another state."}, "notes": ["The hull is built from a list of measured and predicted phases of these elements, in the same method. Most of those were relaxed by a learned potential and then loosely by DFT, which in a few left the potential's cell as it was.", "The formation energy leaves out zero-point energy, which matters with so much hydrogen.", "The cohesive energy is relative to free atoms, and not to free molecules.", "An organic compound can lie far above the hull and still keep, since its bonds change only over high barriers.", "The groups are judged by their atoms' distances, and leave out bonds to metals.", "A label such as C1 counts that element's sites, in the structure's order.", "The formation energy is relative to graphite, H₂ molecules, O₂ molecules and orthorhombic S₈.", "Our list of phases has no other structure of this formula, so none was compared.", "In a crystal of molecules, the gap in r²SCAN+rVV10 was typically 35 to 45% narrower than by G₀W₀ in our tests."], "values": {"formation_energy_eV_per_atom": -0.245, "energy_above_hull_meV_per_atom": 203, "cohesive_energy_eV_per_atom": 5.08, "band_gap_eV": 2.43, "gap_is_direct": false, "least_direct_gap_eV": 2.54, "density_g_per_cm3": 1.54, "volume_Å3_per_atom": 9.28, "magnetic_order": "none", "covalent_groups_of_non_metals_per_formula_unit": {"C18H16O5S": 1}, "dimensions_of_bonding": 0, "is_polar": false, "nearest_neighbours_Å": {"C–H": 1.08, "C–O": 1.21, "C–C": 1.38, "O–S": 1.5}, "neighbours": {"C1, C4, C6, C8, C10 and C18": "3 C at 1.39 to 1.49 Å", "C2, C7, C9, C12, C13 and C16": "1 H at 1.08 to 1.09 Å and 2 C at 1.38 to 1.40 Å (C–C–C 120 to 121°)", "C3 and C11": "3 H at 1.09 Å and 1 O at 1.44 Å", "C5 and C14": "2 H at 1.09 Å (109 to 110° apart), 1 C at 1.49 Å and 1 S at 1.83 to 1.84 Å (C–C–S 116 to 117°)", "C15 and C17": "2 O at 1.21 to 1.34 Å (123 to 124° apart) and 1 C at 1.48 Å", "H1, H2, H3, H4, H5, H6, H7, H8, H9, H10, H11, H12, H13, H14, H15 and H16": "1 C at 1.08 to 1.09 Å", "O1 and O5": "2 C at 1.34 to 1.44 Å (115 to 116° apart)", "O2 and O3": "1 C at 1.21 to 1.22 Å", "O4": "1 S at 1.50 Å", "S": "1 O at 1.50 Å and 2 C at 1.83 and 1.84 Å"}, "lowest_mixture_of_other_formulas": [{"formula": "C", "share_of_atoms": 0.412}, {"formula": "H2O", "space_group": "R-3", "share_of_atoms": 0.375, "formation_energy_eV_per_atom": -1.067, "structure_is_from": "the Materials Project"}, {"formula": "CH4", "space_group": "I-43m", "share_of_atoms": 0.188, "formation_energy_eV_per_atom": -0.258, "structure_is_from": "the Materials Project"}, {"formula": "S", "share_of_atoms": 0.025}], "energy_above_that_mixture_meV_per_atom": 203}, "structure": {"cell": {"a": 4.896, "b": 12.189, "c": 13.542, "alpha": 69.95, "beta": 84.88, "gamma": 78.08}, "sites": [["C", "2i", -0.0101, 0.2202, 0.3425], ["C", "2i", 0.0089, 0.3457, 0.4457], ["C", "2i", 0.0921, 0.1837, 0.9104], ["C", "2i", 0.1156, 0.6749, 0.6333], ["C", "2i", 0.1288, 0.6053, 0.8713], ["C", "2i", 0.1414, 0.808, 0.7371], ["C", "2i", 0.1993, 0.922, 0.7129], ["C", "2i", 0.221, 0.722, 0.8353], ["C", "2i", 0.2116, 0.1386, 0.4], ["C", "2i", 0.2354, 0.2646, 0.5004], ["C", "2i", 0.2895, 0.7693, 0.2911], ["C", "2i", 0.3367, 0.1605, 0.4771], ["C", "2i", 0.3576, 0.9477, 0.7788], ["C", "2i", 0.3729, 0.593, 0.6846], ["C", "2i", 0.3563, 0.1117, 0.0637], ["C", "2i", 0.3807, 0.7486, 0.9011], ["C", "2i", 0.3666, 0.2935, 0.5804], ["C", "2i", 0.4571, 0.8597, 0.8718], ["H", "2i", -0.02, 0.7293, 0.1469], ["H", "2i", 0.0713, 0.574, 0.5353], ["H", "2i", 0.0822, 0.8537, 0.0446], ["H", "2i", 0.086, 0.3888, 0.1494], ["H", "2i", 0.1322, 0.9891, 0.6384], ["H", "2i", 0.1501, 0.5631, 0.9563], ["H", "2i", 0.1375, 0.8497, 0.2564], ["H", "2i", 0.2098, 0.121, 0.8739], ["H", "2i", 0.1901, 0.6925, 0.3287], ["H", "2i", 0.2902, 0.0589, 0.3803], ["H", "2i", 0.4157, 0.034, 0.757], ["H", "2i", 0.4387, 0.752, 0.2311], ["H", "2i", 0.4676, 0.534, 0.6409], ["H", "2i", 0.4393, 0.6825, 0.9769], ["H", "2i", 0.5258, 0.6422, 0.6943], ["H", "2i", 0.4836, 0.901, 0.4824], ["O", "2i", 0.2733, 0.2041, 0.9776], ["O", "2i", 0.2841, 0.0163, 0.0873], ["O", "2i", 0.2978, 0.3861, 0.5992], ["O", "2i", 0.3777, 0.5384, 0.1381], ["O", "2i", 0.428, 0.7939, 0.3687], ["S", "2i", 0.334, 0.4923, 0.819]], "relaxed_in": "r²SCAN+rVV10", "before_relaxation": {"source": "a measured one from the Crystallography Open Database", "space_group": "P-1", "cell": {"a": 4.992, "b": 12.192, "c": 13.923, "alpha": 69.16, "beta": 87.17, "gamma": 79.34}, "sites": [["C", "2i", 0.0022, 0.2215, 0.3401], ["C", "2i", 0.0255, 0.348, 0.4385], ["C", "2i", 0.086, 0.1832, 0.9167], ["C", "2i", 0.1011, 0.6741, 0.6382], ["C", "2i", 0.1293, 0.6033, 0.8703], ["C", "2i", 0.1344, 0.8082, 0.7372], ["C", "2i", 0.1933, 0.9228, 0.7117], ["C", "2i", 0.2172, 0.7225, 0.8343], ["C", "2i", 0.2257, 0.1425, 0.3966], ["C", "2i", 0.2501, 0.2688, 0.4934], ["C", "2i", 0.2825, 0.7644, 0.2966], ["C", "2i", 0.3514, 0.1656, 0.4723], ["C", "2i", 0.3509, 0.9495, 0.7766], ["C", "2i", 0.3582, 0.5935, 0.6903], ["C", "2i", 0.3617, 0.1085, 0.0671], ["C", "2i", 0.3772, 0.7497, 0.8988], ["C", "2i", 0.3805, 0.2986, 0.5729], ["C", "2i", 0.4511, 0.8619, 0.869], ["H", "2i", 0.0006, 0.7399, 0.1327], ["H", "2i", 0.0428, 0.5819, 0.5465], ["H", "2i", 0.0543, 0.8583, 0.0421], ["H", "2i", 0.0641, 0.3846, 0.1502], ["H", "2i", 0.1241, 0.9831, 0.6489], ["H", "2i", 0.1398, 0.5703, 0.9464], ["H", "2i", 0.1472, 0.8346, 0.2597], ["H", "2i", 0.1881, 0.1345, 0.8795], ["H", "2i", 0.1911, 0.6961, 0.3295], ["H", "2i", 0.2934, 0.0715, 0.3829], ["H", "2i", 0.3906, 0.0276, 0.758], ["H", "2i", 0.4164, 0.7463, 0.248], ["H", "2i", 0.4341, 0.5448, 0.6484], ["H", "2i", 0.4368, 0.6914, 0.9638], ["H", "2i", 0.4923, 0.644, 0.6905], ["H", "2i", 0.4948, 0.8886, 0.4905], ["O", "2i", 0.2707, 0.2027, 0.9837], ["O", "2i", 0.2975, 0.012, 0.0895], ["O", "2i", 0.3141, 0.3897, 0.589], ["O", "2i", 0.389, 0.5356, 0.1346], ["O", "2i", 0.42, 0.7884, 0.3744], ["S", "2i", 0.3274, 0.4931, 0.8216]]}}, "measured": ["Measured at 100 K: a = 4.992 Å, b = 12.192 Å, c = 13.923 Å, α = 69.16°, β = 87.17° and γ = 79.34° (He et al., Chemical Science, 2020; COD 1558969). The relaxed volume is 4.6% smaller. In the measured cell, the relaxed fractional coordinates put every atom but H within 0.16 Å of its measured place, and every H within 0.25 Å. A measured place of H is often rough, above all where it was found with X-rays, which hardly see H and put it too near the atom that it is bonded to."], "notes_on_the_results": {"notes": ["DFT reaches this structure both by itself and after a learned potential has taken the relaxation's first steps. No distortion of lower symmetry was looked for, except any that an order of spins or orbitals brings, so the crystal may be unstable against one.", "The strongest bonds, judged by their lengths, form separate C₁₈H₁₆O₅S groups, and the shortest contact between those is H–H at 2.04 Å. Between atoms other than H it is O–O at 3.10 Å.", "No moments survive from a start with parallel spins.", "The band gap is indirect, from the zone-boundary point k = (0.5, 0, 0) to the zone-boundary point k = (0, 0.5, 0.5). The least direct gap lies at the zone-boundary point k = (0.5, 0.5, 0). Here k is in the reciprocal axes of the conventional cell."]}, "run_times": {"relaxation_and_ground_state": ["The learned potential PET-MAD, first guess at the structure, which DFT may not use (80 atoms): 37 s on 4 vCPUs (Intel Xeon).", "r²SCAN+rVV10 single point, 2 runs (80 atoms, 16 k-points, spin-polarised): 12 to 26 s each on 16 vCPUs (AMD EPYC).", "r²SCAN+rVV10 relaxation, 4 runs (80 atoms): from 17 s (16 k-points, 2 steps) to 40 s (16 k-points, 15 steps) on 16 vCPUs, summing to 2.0 min.", "r²SCAN+rVV10 single point with band energies, 2 runs (80 atoms, 16 k-points): 16 s (bands at 37 k-points) and 30 s (bands at 80 k-points) on 16 vCPUs (AMD EPYC).", "Together these used 56 vCPU-minutes."]}}